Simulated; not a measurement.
{"formula": "Sr5Ru4O15", "space_group": "P-3c1", "property": "infrared spectrum", "method": {"name": "r²SCAN, from the harmonic vibrations at Γ and the Born charges, with those charges from Berry phases, and with the electronic permittivity in HSE06", "program": "dft", "known_error": "In our tests of r²SCAN on 200 measured infrared and Raman lines of 41 crystals, half of the frequencies were within 1.6% and nine in ten within 7%, soft ones worst, but no intensity was compared with a measurement; none of those tests was on a magnet."}, "notes": ["In our tests HSE06's electronic permittivity was 5% below the measured one in MnO, and 7 to 25% below PBEsol+U's in four oxides.", "By symmetry, the optical modes are 11A1g + 24Eg, seen in Raman spectra alone; 12A2u + 23Eu, seen in infrared spectra alone; and 11A1u + 13A2g, seen in neither.", "Only a few kinds of bond are examined in naming a mode's motion, so it may also stretch others.", "The lines are at their harmonic, transverse frequencies. Stability away from Γ wasn't calculated. Intensities are areas, averaged over directions and for a mole of the formula as it's written. A relative one has the largest as 100, and is null where symmetry forbids the line. Brackets give the direction of the field that is absorbed. Only the main shares of the kinetic energy are given.", "The remaining notes are on the crystal's structure and ground state.", "r²SCAN can choose the wrong magnetic order, or give one to a crystal that really has none."], "caution": "Some of these results are doubtful; see the notes after them.", "values": {"infrared_active_lines": 35, "strongest_line_cm-1": 556, "its_intensity_km_per_mol": 9598, "total_intensity_km_per_mol": 33097, "highest_polar_longitudinal_frequency_cm-1": 779, "lines": [{"frequency_cm-1": 21, "symmetry": "Eg", "relative_intensity": null, "raman_active": true, "kinetic_energy": "O 57%, Ru 25%, Sr 18%"}, {"frequency_cm-1": 26, "symmetry": "Eu (⊥ c)", "relative_intensity": 0, "raman_active": false, "kinetic_energy": "O 85%"}, {"frequency_cm-1": 53, "symmetry": "Eg", "relative_intensity": null, "raman_active": true, "kinetic_energy": "O 56%, Sr 23%, Ru 21%"}, {"frequency_cm-1": 60, "symmetry": "Eu (⊥ c)", "relative_intensity": 0, "raman_active": false, "kinetic_energy": "Sr 57%, O 22%, Ru 21%"}, {"frequency_cm-1": 69, "symmetry": "A2g", "relative_intensity": null, "raman_active": false, "kinetic_energy": "Ru 39%, Sr 38%, O 22%"}, {"frequency_cm-1": 85, "symmetry": "Eg", "relative_intensity": null, "raman_active": true, "kinetic_energy": "Sr 40%, Ru 32%, O 27%"}, {"frequency_cm-1": 91, "symmetry": "A1u", "relative_intensity": null, "raman_active": false, "kinetic_energy": "Sr 68%, Ru 17%"}, {"frequency_cm-1": 91, "symmetry": "Eu (⊥ c)", "relative_intensity": 1, "raman_active": false, "kinetic_energy": "Sr 69%, Ru 17%"}, {"frequency_cm-1": 104, "symmetry": "A2u (∥ c)", "relative_intensity": 8, "raman_active": false, "kinetic_energy": "Sr 81%"}, {"frequency_cm-1": 106, "symmetry": "A1g", "relative_intensity": null, "raman_active": true, "kinetic_energy": "Sr 89%"}, {"frequency_cm-1": 108, "symmetry": "Eu (⊥ c)", "relative_intensity": 0, "raman_active": false, "kinetic_energy": "Sr 54%, O 34%"}, {"frequency_cm-1": 109, "symmetry": "A2g", "relative_intensity": null, "raman_active": false, "kinetic_energy": "Sr 92%"}, {"frequency_cm-1": 123, "symmetry": "Eg", "relative_intensity": null, "raman_active": true, "kinetic_energy": "Sr 70%, O 17%"}, {"frequency_cm-1": 126, "symmetry": "A1g", "relative_intensity": null, "raman_active": true, "kinetic_energy": "Sr 98%"}, {"frequency_cm-1": 127, "symmetry": "A2g", "relative_intensity": null, "raman_active": false, "kinetic_energy": "Sr 95%"}, {"frequency_cm-1": 127, "symmetry": "A2u (∥ c)", "relative_intensity": 1, "raman_active": false, "kinetic_energy": "Sr 83%"}, {"frequency_cm-1": 131, "symmetry": "Eg", "relative_intensity": null, "raman_active": true, "kinetic_energy": "Sr 67%, O 29%"}, {"frequency_cm-1": 131, "symmetry": "A1u", "relative_intensity": null, "raman_active": false, "kinetic_energy": "Sr 83%"}, {"frequency_cm-1": 134, "symmetry": "A2u (∥ c)", "relative_intensity": 0, "raman_active": false, "kinetic_energy": "Sr 85%"}, {"frequency_cm-1": 135, "symmetry": "A2g", "relative_intensity": null, "raman_active": false, "kinetic_energy": "Sr 64%, Ru 29%"}, {"frequency_cm-1": 144, "symmetry": "Eu (⊥ c)", "relative_intensity": 1, "raman_active": false, "kinetic_energy": "Sr 77%, O 16%"}, {"frequency_cm-1": 150, "symmetry": "Eg", "relative_intensity": null, "raman_active": true, "kinetic_energy": "Sr 86%"}, {"frequency_cm-1": 151, "symmetry": "A1g", "relative_intensity": null, "raman_active": true, "kinetic_energy": "O 54%, Ru 36%"}, {"frequency_cm-1": 152, "symmetry": "Eu (⊥ c)", "relative_intensity": 0, "raman_active": false, "kinetic_energy": "O 55%, Sr 40%"}, {"frequency_cm-1": 158, "symmetry": "Eg", "relative_intensity": null, "raman_active": true, "kinetic_energy": "Sr 56%, O 38%"}, {"frequency_cm-1": 163, "symmetry": "Eg", "relative_intensity": null, "raman_active": true, "kinetic_energy": "Sr 63%, O 20%, Ru 16%"}, {"frequency_cm-1": 163, "symmetry": "Eu (⊥ c)", "relative_intensity": 14, "raman_active": false, "kinetic_energy": "Sr 64%, Ru 19%, O 18%"}, {"frequency_cm-1": 169, "symmetry": "A1u", "relative_intensity": null, "raman_active": false, "kinetic_energy": "O 38%, Sr 36%, Ru 26%"}, {"frequency_cm-1": 174, "symmetry": "Eu (⊥ c)", "relative_intensity": 0, "raman_active": false, "kinetic_energy": "Sr 49%, Ru 29%, O 22%"}, {"frequency_cm-1": 174, "symmetry": "A1g", "relative_intensity": null, "raman_active": true, "kinetic_energy": "O 62%, Ru 38%"}, {"frequency_cm-1": 175, "symmetry": "Eg", "relative_intensity": null, "raman_active": true, "kinetic_energy": "Sr 40%, Ru 35%, O 25%"}, {"frequency_cm-1": 177, "symmetry": "A2g", "relative_intensity": null, "raman_active": false, "kinetic_energy": "O 92%"}, {"frequency_cm-1": 183, "symmetry": "Eu (⊥ c)", "relative_intensity": 0, "raman_active": false, "kinetic_energy": "Sr 37%, O 36%, Ru 27%"}, {"frequency_cm-1": 184, "symmetry": "Eg", "relative_intensity": null, "raman_active": true, "kinetic_energy": "O 36%, Ru 32%, Sr 32%"}, {"frequency_cm-1": 187, "symmetry": "A1u", "relative_intensity": null, "raman_active": false, "kinetic_energy": "O 73%, Ru 20%"}, {"frequency_cm-1": 196, "symmetry": "A2u (∥ c)", "relative_intensity": 0, "raman_active": false, "kinetic_energy": "O 79%, Ru 20%"}, {"frequency_cm-1": 222, "symmetry": "A2u (∥ c)", "relative_intensity": 0, "raman_active": false, "kinetic_energy": "Ru 56%, O 40%"}, {"frequency_cm-1": 222, "symmetry": "A2g", "relative_intensity": null, "raman_active": false, "kinetic_energy": "Ru 74%, O 22%"}, {"frequency_cm-1": 246, "symmetry": "A1g", "relative_intensity": null, "raman_active": true, "kinetic_energy": "O 97%"}, {"frequency_cm-1": 256, "symmetry": "A1u", "relative_intensity": null, "raman_active": false, "kinetic_energy": "O 90%"}, {"frequency_cm-1": 262, "symmetry": "Eg", "relative_intensity": null, "raman_active": true, "kinetic_energy": "O 70%, Ru 29%"}, {"frequency_cm-1": 263, "symmetry": "Eu (⊥ c)", "relative_intensity": 1, "raman_active": false, "kinetic_energy": "O 65%, Ru 34%"}, {"frequency_cm-1": 271, "symmetry": "A1u", "relative_intensity": null, "raman_active": false, "kinetic_energy": "Ru 78%, O 21%"}, {"frequency_cm-1": 272, "symmetry": "A1g", "relative_intensity": null, "raman_active": true, "kinetic_energy": "Ru 85%"}, {"frequency_cm-1": 282, "symmetry": "Eg", "relative_intensity": null, "raman_active": true, "kinetic_energy": "O 65%, Ru 34%"}, {"frequency_cm-1": 283, "symmetry": "Eu (⊥ c)", "relative_intensity": 0, "raman_active": false, "kinetic_energy": "Ru 56%, O 43%"}, {"frequency_cm-1": 291, "symmetry": "Eg", "relative_intensity": null, "raman_active": true, "kinetic_energy": "O 73%, Ru 27%"}, {"frequency_cm-1": 294, "symmetry": "Eg", "relative_intensity": null, "raman_active": true, "kinetic_energy": "O 84%, Ru 16%"}, {"frequency_cm-1": 298, "symmetry": "Eu (⊥ c)", "relative_intensity": 26, "raman_active": false, "kinetic_energy": "O 80%, Ru 20%"}, {"frequency_cm-1": 301, "symmetry": "A2g", "relative_intensity": null, "raman_active": false, "kinetic_energy": "O 100%"}, {"frequency_cm-1": 304, "symmetry": "Eu (⊥ c)", "relative_intensity": 0, "raman_active": false, "kinetic_energy": "O 82%, Ru 18%"}, {"frequency_cm-1": 305, "symmetry": "A2u (∥ c)", "relative_intensity": 0, "raman_active": false, "kinetic_energy": "O 100%"}, {"frequency_cm-1": 332, "symmetry": "Eg", "relative_intensity": null, "raman_active": true, "kinetic_energy": "O 75%, Ru 24%"}, {"frequency_cm-1": 336, "symmetry": "Eu (⊥ c)", "relative_intensity": 64, "raman_active": false, "kinetic_energy": "O 77%, Ru 23%"}, {"frequency_cm-1": 338, "symmetry": "A1g", "relative_intensity": null, "raman_active": true, "kinetic_energy": "O 100%"}, {"frequency_cm-1": 339, "symmetry": "A1u", "relative_intensity": null, "raman_active": false, "kinetic_energy": "O 100%"}, {"frequency_cm-1": 343, "symmetry": "A2u (∥ c)", "relative_intensity": 17, "raman_active": false, "kinetic_energy": "O 73%, Ru 25%"}, {"frequency_cm-1": 345, "symmetry": "Eg", "relative_intensity": null, "raman_active": true, "kinetic_energy": "O 79%, Ru 20%"}, {"frequency_cm-1": 350, "symmetry": "Eu (⊥ c)", "relative_intensity": 0, "raman_active": false, "kinetic_energy": "O 84%, Ru 16%"}, {"frequency_cm-1": 361, "symmetry": "Eg", "relative_intensity": null, "raman_active": true, "kinetic_energy": "O 85%"}, {"frequency_cm-1": 365, "symmetry": "Eu (⊥ c)", "relative_intensity": 7, "raman_active": false, "kinetic_energy": "O 92%"}, {"frequency_cm-1": 370, "symmetry": "A2g", "relative_intensity": null, "raman_active": false, "kinetic_energy": "O 83%, Ru 16%"}, {"frequency_cm-1": 378, "symmetry": "A2u (∥ c)", "relative_intensity": 0, "raman_active": false, "kinetic_energy": "O 99%"}, {"frequency_cm-1": 379, "symmetry": "A2g", "relative_intensity": null, "raman_active": false, "kinetic_energy": "O 97%"}, {"frequency_cm-1": 388, "symmetry": "A1g", "relative_intensity": null, "raman_active": true, "kinetic_energy": "O 87%"}, {"frequency_cm-1": 388, "symmetry": "Eg", "relative_intensity": null, "raman_active": true, "kinetic_energy": "O 93%"}, {"frequency_cm-1": 389, "symmetry": "A2u (∥ c)", "relative_intensity": 3, "raman_active": false, "kinetic_energy": "O 86%"}, {"frequency_cm-1": 389, "symmetry": "A1u", "relative_intensity": null, "raman_active": false, "kinetic_energy": "O 86%"}, {"frequency_cm-1": 391, "symmetry": "Eu (⊥ c)", "relative_intensity": 0, "raman_active": false, "kinetic_energy": "O 95%"}, {"frequency_cm-1": 398, "symmetry": "A1u", "relative_intensity": null, "raman_active": false, "kinetic_energy": "O 89%"}, {"frequency_cm-1": 403, "symmetry": "Eg", "relative_intensity": null, "raman_active": true, "kinetic_energy": "O 100%"}, {"frequency_cm-1": 404, "symmetry": "Eu (⊥ c)", "relative_intensity": 0, "raman_active": false, "kinetic_energy": "O 100%"}, {"frequency_cm-1": 411, "symmetry": "A1g", "relative_intensity": null, "raman_active": true, "kinetic_energy": "O 92%"}, {"frequency_cm-1": 413, "symmetry": "A2g", "relative_intensity": null, "raman_active": false, "kinetic_energy": "O 91%"}, {"frequency_cm-1": 556, "symmetry": "Eg", "relative_intensity": null, "raman_active": true, "kinetic_energy": "O 96%", "motion": "stretches Ru–O"}, {"frequency_cm-1": 556, "symmetry": "Eu (⊥ c)", "relative_intensity": 100, "raman_active": false, "kinetic_energy": "O 96%", "motion": "stretches Ru–O"}, {"frequency_cm-1": 601, "symmetry": "Eg", "relative_intensity": null, "raman_active": true, "kinetic_energy": "O 93%", "motion": "stretches Ru–O"}, {"frequency_cm-1": 602, "symmetry": "Eu (⊥ c)", "relative_intensity": 2, "raman_active": false, "kinetic_energy": "O 93%", "motion": "stretches Ru–O"}, {"frequency_cm-1": 613, "symmetry": "Eg", "relative_intensity": null, "raman_active": true, "kinetic_energy": "O 99%", "motion": "stretches Ru–O"}, {"frequency_cm-1": 614, "symmetry": "A2u (∥ c)", "relative_intensity": 54, "raman_active": false, "kinetic_energy": "O 89%", "motion": "stretches Ru–O"}, {"frequency_cm-1": 614, "symmetry": "Eu (⊥ c)", "relative_intensity": 14, "raman_active": false, "kinetic_energy": "O 99%", "motion": "stretches Ru–O"}, {"frequency_cm-1": 665, "symmetry": "Eg", "relative_intensity": null, "raman_active": true, "kinetic_energy": "O 86%", "motion": "stretches Ru–O"}, {"frequency_cm-1": 665, "symmetry": "Eg", "relative_intensity": null, "raman_active": true, "kinetic_energy": "O 86%", "motion": "stretches Ru–O"}, {"frequency_cm-1": 672, "symmetry": "Eu (⊥ c)", "relative_intensity": 21, "raman_active": false, "kinetic_energy": "O 86%", "motion": "stretches Ru–O"}, {"frequency_cm-1": 673, "symmetry": "Eu (⊥ c)", "relative_intensity": 3, "raman_active": false, "kinetic_energy": "O 85%", "motion": "stretches Ru–O"}, {"frequency_cm-1": 699, "symmetry": "A2g", "relative_intensity": null, "raman_active": false, "kinetic_energy": "O 87%", "motion": "stretches Ru–O"}, {"frequency_cm-1": 715, "symmetry": "A1u", "relative_intensity": null, "raman_active": false, "kinetic_energy": "O 93%", "motion": "stretches Ru–O"}, {"frequency_cm-1": 716, "symmetry": "A1g", "relative_intensity": null, "raman_active": true, "kinetic_energy": "O 93%", "motion": "stretches Ru–O"}, {"frequency_cm-1": 752, "symmetry": "A2u (∥ c)", "relative_intensity": 0, "raman_active": false, "kinetic_energy": "O 96%", "motion": "stretches Ru–O"}, {"frequency_cm-1": 753, "symmetry": "A2g", "relative_intensity": null, "raman_active": false, "kinetic_energy": "O 99%", "motion": "stretches Ru–O"}, {"frequency_cm-1": 759, "symmetry": "A2u (∥ c)", "relative_intensity": 2, "raman_active": false, "kinetic_energy": "O 97%", "motion": "stretches Ru–O"}, {"frequency_cm-1": 764, "symmetry": "A1u", "relative_intensity": null, "raman_active": false, "kinetic_energy": "O 94%", "motion": "stretches Ru–O"}, {"frequency_cm-1": 782, "symmetry": "A1g", "relative_intensity": null, "raman_active": true, "kinetic_energy": "O 93%", "motion": "stretches Ru–O"}, {"frequency_cm-1": 783, "symmetry": "A2g", "relative_intensity": null, "raman_active": false, "kinetic_energy": "O 94%", "motion": "stretches Ru–O"}]}, "structure": {"cell": {"a": 5.563, "c": 22.445}, "sites": [["Sr", "2a", 0, 0, 0.25], ["Sr", "4d", "1/3", "2/3", 0.037], ["Sr", "4d", "1/3", "2/3", 0.3567], ["Ru", "4c", 0, 0, 0.0945], ["Ru", "4d", "1/3", "2/3", 0.1992], ["O", "6f", 0.4582, 0, 0.25], ["O", "12g", 0.1258, 0.3377, 0.6529], ["O", "12g", 0.1231, 0.3288, 0.4455]], "relaxed_in": "r²SCAN", "starting_structure": "a guess, made by putting other elements into another crystal's structure, and relaxing or resizing it with learned potentials"}, "ground_state": {"method": "r²SCAN", "program": "dft", "energy_above_hull_meV_per_atom": 0, "magnetic_order": "antiferromagnetic"}, "notes_on_the_results": {"notes": ["The Born charges, as means over directions and each element's atoms, are 2.77 for Sr, 6.34 for Ru and −2.61 for O. A line's dipole needn't follow from the mean Born charges, since their principal values run from 1.46 to 4.09 for Sr, from 4.40 to 8.33 for Ru and from −6.26 to −1.21 for O.", "The lowest vibration at Γ, at 21 cm⁻¹, is too near zero to tell whether the crystal would distort.", "The remaining notes are on the crystal's structure and ground state.", "Without a U, the gap in r²SCAN of a compound with moments on an open d shell can be several times too narrow.", "The ground state leaves out spin–orbit coupling, which is strong on Ru, and can change or remove the moments, and with them the order and any gap."]}, "run_times": {"this_property": ["r²SCAN finite-difference Γ-point phonons with their ground state (48 atoms, 98 k-points, spin-polarised): 1.7 h on 16 vCPUs (Intel Xeon).", "r²SCAN single point with Berry-phase polarisation, 25 runs (48 atoms, 98 k-points, spin-polarised): 86 s to 6.5 min each on 16 vCPUs, summing to 96 min.", "HSE06 single point (48 atoms, 16 k-points, spin-polarised): 5.6 min on 16 vCPUs (Intel Xeon).", "HSE06 DFPT permittivity and Born charges with their ground state (48 atoms, 16 k-points, further k-points of its own for the field's response, spin-polarised): 46 min on 32 vCPUs (Intel Xeon).", "Together these used 79 vCPU-hours."]}}